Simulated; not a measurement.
{"material": "amorphous SiO₂/largely crystalline HfO₂ with an oxide layer of 50% Eu and 50% Zr", "family": "dipole layers between amorphous silica and largely crystalline hafnia", "design": {"dopant": "Zr", "codopant": "Eu", "share": 50}, "added_cations_1e14_per_cm2": {"Eu": 3.63, "Zr": 3.63}, "method": "Learned potentials made this structure. NEP89 quenched the two films, and PET-MAD relaxed them, and then, with every mass set to 25 u, melted the middle of the stack at 5000 K, held it at 3200 K for 4.5 ps, cooled it to 1400 K in 9 ps and then to 100 K, and relaxed it. r²SCAN in VASP at 420 eV (PAW, Γ point, dipole correction) then relaxed it for up to 12 steps, towards 0.12 eV/Å. Atoms tagged 0 stayed where the potentials put them, and those tagged 2 moved as one body. A threshold shift is the vacuum step of a blank, which is the same stack with a layer of HfO₂, less this stack's. The learned potential is poor for open 4f shells, so it melted Y in place of Eu, and only the DFT relaxation tells the two apart. There Eu is trivalent, with its 4f electrons held in the core, so their levels are left out of the gap. Our DFT code has no PAW file of Eu, Gd or Yb with 4f in the core, so VASP calculated these cells. The undoped ones are our DFT code's.", "check_against_measurements": "This method missed its check: for six elements, differences between mean shifts were 0.32 V off, where 0.25 was allowed and predicting no change gives 0.44. That supports a large change's direction, and not its size. The other quantities are unchecked. No measured shift was compared for Eu. No measured shift was compared for Zr.", "limits": "There is no silicon channel, gate metal or fixed charge, and the layer was put at the interface by hand. The potentials have no explicit long-range electrostatics. PET-MAD's energies favour large dipoles more than r²SCAN's do, so it probably exaggerates differences between layers. The slab's free faces can set its gap. The melt's height is fixed by an assumed volume for each oxide, which the added thickness mostly repeats.", "note": "This is one small glass. Its step scatters from glass to glass by 0.6 to 1.2 V, depending on the layer, so only the mean of many is a prediction. A state's shares are of its weight inside VASP's PAW spheres, and another division would give other shares.", "zero_of_the_shifts": "The blank only adds HfO₂ to HfO₂, which should shift nothing, yet its vacuum step lies 0.26 ± 0.05 V from that of the stack with no layer, for an unknown cause. So the zero of these shifts is unsure by about that much, and those from the blank were mostly more negative than the measured ones.", "threshold_shift_of_all_cells_V": {"mean": -0.274, "standard_error": 0.07, "cells": 127, "mean_from_the_stack_with_no_layer": -0.013}, "r2SCAN": {"vacuum_step_hafnia_less_silica_eV": -1.563, "slab_gap_eV": 4.177, "highest_filled_state_shares": {"O": 0.92, "Si": 0.0, "Hf": 0.06, "Eu": 0.01, "Zr": 0.02}, "lowest_empty_state_shares": {"O": 0.15, "Si": 0.0, "Hf": 0.85, "Eu": 0.0, "Zr": 0.0}, "threshold_shift_V": 0.062, "largest_force_left_eV_per_angstrom": 0.2, "dopants": {"Eu": {"effective_coordination_number": 4.97, "oxygen_bond_angstrom": 2.32, "share_of_its_oxygens_on_Si": 0.47, "share_of_its_oxygens_on_Hf": 0.41}, "Zr": {"effective_coordination_number": 5.09, "oxygen_bond_angstrom": 2.079, "share_of_its_oxygens_on_Si": 0.26, "share_of_its_oxygens_on_Hf": 0.74}}, "Si_O_Si_bridges": 42, "oxygens_on_one_Si": 12, "O_O_bonds": 0}, "structure_from_the_learned_potentials": {"cell_angstrom": [10.5, 10.5, 29.0], "elements": "O Si O O O O Si O O O Si O O O Si O O Si O Si O Si O O O Si O Si Si O Si Si O O O O Si O O O O O Si O O O O O Si Si Si Si O O O O O O O O Si O O Si Si Si O O Si O Si O O Hf O Hf Hf Hf Hf O Hf O Hf Hf O O Hf O Hf O Hf O Hf O O Hf O O O Hf O Hf O O O O O O O O O O Hf O O O O O O O O O O O Hf Hf Hf O Hf O O Hf O O O O Hf O Hf O Hf O O O O O O Eu O O Eu O O Zr Zr Eu O O O O Zr Zr O Eu O O", "tags": "0101000010011010010001010111010000100011110111101101010110111110100100111122112212211212121122221111122122211221212221111222122111121211122221211111111111111111111111", "positions_angstrom": [[2.121, 7.28, 5.132], [6.553, 9.224, 9.719], [10.264, 1.556, 7.867], [6.818, 1.623, 11.853], [2.691, 8.242, 7.621], [8.355, 8.876, 6.686], [4.831, 10.38, 6.016], [0.05, 10.174, 5.906], [7.451, 0.103, 9.784], [6.27, 8.581, 8.254], [0.687, 0.964, 6.643], [2.677, 9.033, 11.136], [1.054, 2.599, 10.098], [10.127, 7.461, 5.503], [1.543, 7.893, 11.27], [0.096, 8.623, 7.919], [5.405, 4.219, 6.282], [5.337, 5.095, 10.09], [1.073, 3.748, 7.472], [0.381, 2.865, 8.626], [3.674, 9.359, 5.437], [8.951, 5.004, 12.67], [3.021, 3.514, 5.609], [7.415, 8.261, 10.691], [0.8, 4.905, 5.148], [3.296, 3.995, 16.558], [4.162, 5.379, 16.297], [6.515, 3.205, 11.972], [0.868, 6.426, 5.716], [6.388, 3.878, 10.479], [1.425, 3.586, 5.896], [3.498, 0.993, 8.238], [4.831, 1.484, 5.541], [4.603, 10.494, 7.608], [9.23, 1.794, 11.011], [6.742, 6.724, 6.524], [9.913, 8.779, 6.456], [4.023, 2.496, 7.84], [3.408, 0.749, 9.842], [1.55, 0.474, 15.941], [0.804, 7.183, 19.948], [8.344, 6.267, 11.904], [6.857, 8.356, 6.768], [3.927, 4.674, 10.823], [4.079, 5.554, 13.499], [9.613, 3.708, 9.27], [5.818, 6.336, 10.993], [1.055, 6.288, 7.334], [3.815, 4.292, 12.426], [6.983, 7.141, 11.762], [1.317, 7.613, 8.224], [10.022, 9.713, 12.778], [0.813, 2.128, 5.493], [0.199, 8.716, 11.754], [2.126, 0.716, 7.386], [4.133, 0.174, 12.544], [0.252, 0.581, 13.254], [6.137, 9.443, 5.772], [7.683, 3.957, 12.88], [1.333, 7.295, 9.777], [3.821, 10.164, 11.039], [2.427, 3.65, 12.91], [2.892, 9.691, 18.011], [5.452, 5.758, 6.895], [8.01, 0.773, 11.152], [3.242, 7.932, 6.104], [4.287, 6.706, 6.288], [5.154, 9.445, 10.46], [4.372, 2.923, 6.297], [5.309, 5.519, 8.502], [10.088, 3.107, 10.712], [7.1, 5.636, 15.834], [9.383, 6.526, 18.449], [7.397, 6.674, 17.678], [2.535, 3.464, 21.847], [4.285, 4.878, 22.333], [4.296, 6.094, 18.488], [0.778, 5.78, 18.371], [4.285, 10.125, 22.346], [6.039, 5.99, 22.053], [5.84, 8.829, 19.678], [9.534, 3.46, 21.851], [0.785, 4.875, 22.333], [2.516, 8.495, 19.734], [9.932, 4.077, 17.876], [2.534, 0.738, 22.05], [9.416, 8.038, 19.881], [4.284, 8.751, 23.818], [10.15, 7.888, 15.825], [7.781, 3.502, 23.806], [2.74, 3.17, 19.749], [7.535, 2.434, 18.91], [9.536, 2.209, 23.435], [2.534, 8.712, 21.863], [4.281, 3.506, 23.804], [0.786, 10.124, 22.346], [2.669, 4.422, 18.08], [7.456, 7.493, 19.655], [0.311, 5.997, 16.284], [2.606, 9.2, 16.008], [2.502, 7.003, 18.123], [7.787, 4.876, 22.336], [0.784, 6.31, 23.864], [0.844, 4.344, 20.053], [4.285, 1.067, 23.863], [6.032, 3.466, 21.849], [6.032, 8.713, 21.863], [5.591, 7.598, 17.841], [7.876, 4.552, 20.288], [0.786, 1.066, 23.865], [0.788, 3.504, 23.804], [4.579, 2.262, 19.417], [2.535, 7.457, 23.442], [4.227, 4.693, 20.164], [7.79, 6.31, 23.867], [9.535, 0.733, 22.055], [6.037, 0.738, 22.053], [9.904, 1.47, 19.279], [2.069, 3.875, 15.534], [6.029, 10.421, 18.197], [1.033, 9.882, 20.076], [9.536, 5.988, 22.049], [9.533, 8.709, 21.862], [4.285, 6.311, 23.862], [6.114, 3.632, 19.718], [7.784, 10.123, 22.348], [6.035, 2.214, 23.434], [6.399, 7.579, 13.238], [0.657, 0.214, 18.137], [7.579, 10.02, 20.273], [4.426, 8.093, 15.133], [2.536, 2.214, 23.432], [2.161, 1.64, 18.625], [2.534, 5.99, 22.048], [1.567, 7.918, 14.832], [8.269, 7.982, 16.468], [9.428, 3.344, 19.64], [7.785, 1.064, 23.868], [9.536, 7.456, 23.442], [0.785, 8.751, 23.818], [6.037, 7.459, 23.444], [4.297, 7.4, 20.012], [7.78, 8.75, 23.82], [4.192, 9.936, 20.228], [4.195, 0.063, 15.867], [1.783, 6.673, 12.238], [9.586, 9.149, 14.274], [1.707, 5.795, 14.121], [0.744, 8.854, 17.106], [9.319, 0.661, 16.878], [5.454, 9.973, 14.159], [9.74, 5.494, 13.996], [8.534, 10.186, 12.243], [4.165, 0.868, 17.823], [9.066, 0.733, 14.927], [9.199, 4.403, 15.836], [7.173, 0.654, 14.784], [9.899, 2.599, 14.854], [9.43, 9.492, 18.639], [6.096, 5.04, 18.33], [8.014, 0.491, 18.53], [5.392, 6.433, 14.786], [4.129, 2.644, 16.737], [1.566, 2.043, 14.315], [5.107, 3.328, 12.746], [10.104, 4.175, 11.884]]}, "structure_after_r2SCAN": {"cell_angstrom": [10.5, 10.5, 29.0], "elements": "O Si O O O O Si O O O Si O O O Si O O Si O Si O Si O O O Si O Si Si O Si Si O O O O Si O O O O O Si O O O O O Si Si Si Si O O O O O O O O Si O O Si Si Si O O Si O Si O O Hf O Hf Hf Hf Hf O Hf O Hf Hf O O Hf O Hf O Hf O Hf O O Hf O O O Hf O Hf O O O O O O O O O O Hf O O O O O O O O O O O Hf Hf Hf O Hf O O Hf O O O O Hf O Hf O Hf O O O O O O Eu O O Eu O O Zr Zr Eu O O O O Zr Zr O Eu O O", "tags": "0101000010011010010001010111010000100011110111101101010110111110100100111122112212211212121122221111122122211221212221111222122111121211122221211111111111111111111111", "positions_angstrom": [[2.121, 7.28, 5.132], [6.436, 9.306, 9.696], [10.264, 1.556, 7.867], [6.706, 1.618, 11.82], [2.691, 8.242, 7.621], [8.355, 8.876, 6.686], [4.831, 10.38, 6.016], [0.05, 10.174, 5.906], [7.347, 0.178, 9.714], [6.27, 8.581, 8.254], [0.687, 0.964, 6.643], [2.542, 9.062, 11.096], [0.956, 2.657, 10.148], [10.127, 7.461, 5.503], [1.497, 7.833, 11.224], [0.096, 8.623, 7.919], [5.405, 4.219, 6.282], [5.271, 5.111, 10.069], [1.073, 3.748, 7.472], [0.381, 2.865, 8.626], [3.674, 9.359, 5.437], [8.747, 5.096, 12.603], [3.021, 3.514, 5.609], [7.232, 8.357, 10.729], [0.8, 4.905, 5.148], [3.071, 3.88, 16.41], [3.864, 5.304, 16.133], [6.424, 3.202, 11.964], [0.868, 6.426, 5.716], [6.371, 3.953, 10.507], [1.425, 3.586, 5.896], [3.498, 0.993, 8.238], [4.831, 1.484, 5.541], [4.603, 10.494, 7.608], [9.062, 1.968, 10.995], [6.742, 6.724, 6.524], [9.913, 8.779, 6.456], [4.023, 2.496, 7.84], [3.293, 0.797, 9.824], [1.1, 0.308, 15.824], [0.56, 7.08, 19.731], [8.059, 6.333, 11.893], [6.857, 8.356, 6.768], [3.86, 4.598, 10.716], [3.978, 5.488, 13.384], [9.579, 3.749, 9.162], [5.594, 6.416, 10.955], [1.055, 6.288, 7.334], [3.709, 4.242, 12.314], [6.724, 7.234, 11.755], [1.317, 7.613, 8.224], [9.933, 9.58, 12.62], [0.813, 2.128, 5.493], [0.059, 8.529, 11.618], [2.126, 0.716, 7.386], [3.862, 0.283, 12.523], [0.293, 0.366, 13.063], [6.137, 9.443, 5.772], [7.574, 3.961, 12.895], [1.357, 7.217, 9.743], [3.66, 10.217, 11.018], [2.316, 3.586, 12.744], [2.541, 9.604, 17.827], [5.452, 5.758, 6.895], [7.928, 0.844, 11.079], [3.242, 7.932, 6.104], [4.287, 6.706, 6.288], [5.034, 9.555, 10.448], [4.372, 2.923, 6.297], [5.309, 5.519, 8.502], [9.972, 3.234, 10.654], [6.802, 5.516, 15.687], [9.137, 6.466, 18.262], [7.167, 6.566, 17.524], [2.215, 3.405, 21.581], [3.966, 4.819, 22.067], [4.023, 6.042, 18.286], [0.497, 5.679, 18.171], [3.965, 10.067, 22.08], [5.72, 5.931, 21.786], [5.576, 8.762, 19.434], [9.214, 3.402, 21.585], [0.465, 4.817, 22.067], [2.206, 8.403, 19.495], [9.661, 3.984, 17.696], [2.215, 0.679, 21.784], [9.244, 8.053, 19.6], [3.964, 8.693, 23.552], [9.874, 7.68, 15.587], [7.461, 3.444, 23.539], [2.416, 3.088, 19.528], [7.221, 2.415, 18.628], [9.216, 2.151, 23.168], [2.214, 8.653, 21.597], [3.962, 3.447, 23.537], [0.466, 10.065, 22.08], [2.365, 4.326, 17.881], [7.244, 7.52, 19.427], [0.113, 5.83, 16.137], [2.282, 9.047, 15.868], [2.237, 6.928, 17.893], [7.467, 4.817, 22.07], [0.465, 6.251, 23.597], [0.531, 4.262, 19.842], [3.966, 1.008, 23.597], [5.712, 3.407, 21.583], [5.713, 8.655, 21.597], [5.36, 7.503, 17.643], [7.549, 4.484, 20.042], [0.466, 1.007, 23.598], [0.468, 3.446, 23.537], [4.244, 2.185, 19.274], [2.216, 7.398, 23.176], [3.917, 4.636, 19.923], [7.471, 6.251, 23.6], [9.215, 0.674, 21.789], [5.717, 0.68, 21.786], [9.574, 1.39, 19.1], [1.895, 3.654, 15.355], [5.702, 10.319, 17.924], [0.599, 9.693, 19.827], [9.217, 5.929, 21.782], [9.213, 8.651, 21.595], [3.965, 6.252, 23.596], [5.798, 3.561, 19.474], [7.464, 10.065, 22.082], [5.716, 2.155, 23.167], [6.119, 7.671, 13.214], [0.289, 0.136, 17.86], [7.232, 10.05, 20.02], [4.119, 8.049, 15.114], [2.216, 2.156, 23.166], [1.829, 1.538, 18.45], [2.214, 5.932, 21.781], [1.288, 7.795, 14.672], [7.997, 7.796, 16.222], [9.108, 3.249, 19.429], [7.466, 1.006, 23.602], [9.217, 7.398, 23.176], [0.466, 8.693, 23.552], [5.717, 7.4, 23.178], [4.005, 7.367, 19.779], [7.461, 8.691, 23.553], [3.904, 9.9, 19.954], [3.715, 0.088, 15.648], [1.819, 6.63, 12.174], [9.404, 9.038, 14.091], [1.517, 5.618, 14.017], [0.391, 8.679, 16.924], [9.077, 0.796, 16.695], [5.244, 9.949, 14.125], [9.506, 5.593, 13.943], [8.518, 10.226, 12.085], [3.836, 0.763, 17.728], [9.022, 0.649, 14.726], [8.929, 4.172, 15.632], [7.096, 0.571, 14.645], [9.822, 2.487, 14.496], [9.044, 9.461, 18.305], [5.8, 4.984, 18.126], [7.677, 0.469, 18.252], [5.155, 6.405, 14.734], [3.959, 2.575, 16.667], [1.707, 1.75, 14.081], [4.993, 3.282, 12.692], [9.932, 4.379, 11.762]]}, "run_times": ["melt and quench of 2 cells with the learned potential PET-MAD, 64 runs (166 atoms): 3,130 to 5,239 s each on 4 vCPUs (AMD EPYC, Intel Xeon).", "r²SCAN relaxation in VASP, 128 runs (166 atoms): 823 to 12,157 s each on 16 vCPUs (AMD EPYC, Intel Xeon).", "HSE06 single point in VASP, 4 runs (166 atoms): 1,653 to 2,322 s each on 16 vCPUs (AMD EPYC, Intel Xeon)."]}